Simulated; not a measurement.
{"formula": "Rb3BaZn2F9", "space_group": "P-3m1", "property": "refractive index and optical absorption", "method": {"name": "r²SCAN by independent particles, moved to HSE06's gap, without excitons, local fields, phonons or spin–orbit coupling", "program": "dft", "known_error": "In our tests on 54 crystals with direct gaps over 1.2 eV, it missed the refractive index measured below the gap by 3% on average, while Abbe numbers were about a quarter too high, and absorption near the edge was often only half the measured."}, "notes": ["The onsets rest on HSE06's gap, which is too narrow in such halides, and leave out excitons, which lower a real edge and so take back part of that error. In our tests on five, that gap lay from 1.5 eV under the measured edge of absorption to 0.3 above it.", "The remaining notes are on the crystal's structure and ground state.", "The gap of a halide in r²SCAN is typically 25 to 35% too narrow, by our tests."], "values": {"refractive_index_at_long_wavelengths": 1.48, "electronic_permittivity": 2.18, "refractive_index_at_589_nm": 1.48, "refractive_index_at_589_nm_by_polarisation": {"across c": 1.48, "along c": 1.49}, "birefringence_at_long_wavelengths": 0.011, "birefringence_at_589_nm": 0.012, "abbe_number": 92, "onset_of_direct_absorption_at_1_per_μm_eV": 7.78, "onset_above_band_gap_eV": 1.1, "onset_of_direct_absorption_at_10_per_μm_eV": 8.53, "direct_absorption_at_589_nm_per_μm": 0, "efficiency_of_an_ideal_solar_cell_0.5_μm_thick_by_direct_absorption_percent": 0.0}, "structure": {"cell": {"a": 6.026, "c": 8.152}, "sites": [["Rb", "1a", 0, 0, 0], ["Rb", "2d", "1/3", "2/3", 0.2732], ["Ba", "1b", 0, 0, 0.5], ["Zn", "2d", "1/3", "2/3", 0.8532], ["F", "3e", 0.5, 0, 0], ["F", "6i", 0.1768, 0.8232, 0.7119]], "relaxed_in": "r²SCAN", "starting_structure": "a calculated one from the Alexandria database"}, "ground_state": {"method": "r²SCAN", "program": "dft", "energy_above_hull_meV_per_atom": 60, "magnetic_order": "none"}, "notes_on_the_results": {"notes": ["Every transition is moved up by 1.57 eV, which makes the least direct gap 6.79 eV, as in HSE06. The band gap in HSE06 is 6.68 eV, and without phonons nothing is absorbed between the two.", "The transition across r²SCAN's least direct gap, at Γ, is weak: its Kane energy 2|p|²/m is 0.04 eV, as a mean over polarisations (0.07 across c and 0.00 along c). That is summed over the 2 transitions within about 0.03 eV of the lowest. The first transition at that point whose mean Kane energy is 1 eV or more lies 1.43 eV higher.", "Direct absorption that is under 1 per μm, but can still matter in a thick piece, begins at the least direct gap of 6.79 eV.", "The polarisations' onsets lie close together: their spread, from where one reaches 1 per μm to where all do, is 0.04 eV.", "Up to 14 eV, the mean ε₂, smoothed by 0.1 eV, has peaks of 1.6 at 10.7 eV and 1.7 at 12.5 eV."]}, "run_times": {"this_property": ["HSE06 single point with band energies (15 atoms, 18 k-points, bands at 3 k-points): 24 s on 16 vCPUs (Intel Xeon).", "r²SCAN single point with independent-particle optics (15 atoms, 100 k-points, 119 bands, k·p interpolation between the k-points): 80 s on 4 vCPUs (Intel Xeon).", "r²SCAN single point with independent-particle optics (15 atoms, 100 k-points, 1 k-point for the optics, 37 empty bands): 26 s on 4 vCPUs (Intel Xeon).", "Together these used 13 vCPU-minutes."]}}